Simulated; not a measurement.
{"film": "organosilicate glass (SiCOH) with one methyl group to each Si", "guest": "Zn", "charge": "0", "method": "Plane-wave PAW DFT in our DFT code, at Γ, in fixed periodic cells with one added atom of the guest. Many starts were proposed by a learned potential, and r²SCAN found every structure here, with a cutoff of 330 eV, coarse grids and a held total spin. Energies are single points at those structures, with a free spin and the program's search for lower electronic states, in r²SCAN, r²SCAN+rVV10 and PBEsol at 570 eV, and in HSE06 and DD-PBE0 at 510 eV. (The cutoffs are smooth, and the program's warnings quote their upper ends, 10% higher.) Another method may prefer another site, spin or path than r²SCAN's. DD-PBE0 is PBE0 with 1/ε∞ of exact exchange, here 0.47. A full shell with a wide gap was tested for a magnetic state only in r²SCAN. There is no spin–orbit coupling, and no thermal or zero-point term. A cell's highest filled and lowest empty Kohn–Sham levels are given where they lie at the guest, shifted for its images, which can put them outside the gap.", "cells": "The film is modelled by 5 periodic cells, with no surface, which were chosen from 12 for a low energy and a wide gap. Each was built from chosen groups, with no dangling bond, by Wooten, Winer and Weaire's bond switching on our own rough springs, at a chosen 1.3 g/cm³, so its chemistry is assumed, and a deposited film has more defects. The learned potential PET-MAD-S 1.6 then relaxed each, with or without a brief anneal, and kept whichever of 70 or more local disturbances lowered it, and r²SCAN+rVV10 relaxed it to zero stress. This record uses 3 of them.", "check_against_measurements": "This film and charge haven't been checked. In the method's main check, which it missed, singly charged ions' barriers in SiO₂ and As₂Se₃ were about a quarter too low. Six looser comparisons were from 56% too low to 31% too high, and four disputed or doubtful measurements were missed by factors of 2 to 9.", "known_errors": "Cells' barriers scatter by a median 21% of their mean. A missed chain leaves a barrier too high, and a missed site too low. Searched twice as hard from another seed, 11 barriers under 2.8 eV moved by a mean of 7% (37% at worst). Higher ones are usually too high: 11 moved by a mean of 12% (39% at worst), mostly downwards. The RPA, at r²SCAN's structures, differed from 113 full shells' barriers by a mean of 4%, and VASP's r²SCAN from 14 barriers by 1%. In cells four times as large, 9 barriers at charge +1 moved by a mean of 1.4%, and 3 other saddles weren't found again. Real films have rarer and deeper traps, and other defects, than a few small cells do.", "film_alone": {"atoms_in_a_cell": {"Si": 22, "C": 22, "O": 33, "H": 66}, "density_g_per_cm3": 1.5, "r²SCAN_permittivity_at_Γ_as_a_median_of_three_cells": {"static": 3.07, "optical": 2.14}, "gap_at_Γ_eV": {"r²SCAN": 6.06, "r²SCAN+rVV10": 5.91, "PBEsol": 5.47, "HSE06": 6.88, "DD-PBE0": 9.55}}, "definitions": "A cell's barrier is the highest top on the lowest chain of hops found that takes the guest from its lowest site to a site at least 10 Å away, and counts from the lowest site. The search, in r²SCAN, pulled the guest from the low sites in many directions, ran elastic bands between some of them, converged the saddles that mattered, and relaxed to both sides of each. The other methods were run only at the first site and r²SCAN's one or two highest tops, so they can miss their own highest. It's that atom's own barrier, with no field and no other defect. The charge is the whole cell's, and the barrier has no correction for its images. The film's strain energy is that of its atoms as they stand, with the guest taken away, over the untouched film. Its lasting change compares the last site with the first, each emptied and relaxed. Two of the film's atoms count as bonded up to 0.33 Å over their covalent radii's sum, unless both are Si, Ge, B or P and they share two or more N, O or C neighbours. A bond is listed as broken or made only if their distance also changes by over 0.5 Å, and a metal's contacts with metals, Si or Ge aren't listed.", "this_charge's_mean_energy_over_the_stablest_at_mid-gap_eV": {"r²SCAN": 0.0, "HSE06": 0.0}, "mean_barrier_eV": {"r²SCAN": 1.3, "r²SCAN+rVV10": 1.28, "PBEsol": 1.17, "HSE06": 1.41, "DD-PBE0": 1.46}, "methods_spread_percent_of_r²SCAN's": 22, "methods_agree_on_the_cells'_order": true, "rates": {"about": "log₁₀ of the rate a second of such a move, from each method's mean barrier, with an assumed prefactor of 10¹³ a second, no field, and the film and the charge unchanged. An error of 0.2 eV is 1.5 powers of ten at 400 °C.", "100 °C": {"r²SCAN": -4.6, "r²SCAN+rVV10": -4.3, "PBEsol": -2.8, "HSE06": -6.0, "DD-PBE0": -6.7, "r²SCAN's_slowest_and_fastest_cells": [-27.5, 8.1]}, "400 °C": {"r²SCAN": 3.3, "r²SCAN+rVV10": 3.4, "PBEsol": 4.2, "HSE06": 2.4, "DD-PBE0": 2.1, "r²SCAN's_slowest_and_fastest_cells": [-9.5, 10.3]}}, "by_cell": {"cell 1": {"search": "39 pulls and 7 bands met 27 sites and 2 converged saddles, in 1,444 force calls, until nothing was left to try.", "barrier_eV": {"r²SCAN": 0.36, "r²SCAN+rVV10": 0.36, "PBEsol": 0.3, "HSE06": 0.41, "DD-PBE0": 0.4}, "r²SCAN": {"lowest_site": {"film's_bonds_changed": "none", "neighbours_Å": "none (the nearest is H at 2.81)", "guest's_Bader_charge_e": 0.09, "cell's_moment_μB": 0, "highest_filled_level": {"over_the_film's_valence_edge_eV": 1.69, "share_on_the_guest": 0.7}, "film's_strain_energy_eV": 0.02, "atoms_within_3.6_Å_of_the_guest_xyz": "H -1.42 1.61 1.81; H -2.74 0.46 -0.64; H -0.12 -1.97 2.14; H -1.61 -2.15 -1.26; O 2.49 -1.36 -1.39; H -1.09 1.41 -2.69; O 2.70 1.23 -1.34; H 0.57 0.66 3.23; O 2.95 1.04 1.27; H 0.55 2.05 -2.70; O 1.69 3.10 0.18"}, "highest_top": {"distance_from_the_lowest_site_Å": 4.1, "film's_bonds_changed_since_then": "none", "neighbours_Å": "none (the nearest is H at 2.41)", "guest's_Bader_charge_e": 0.1, "cell's_moment_μB": 0, "highest_filled_level": {"over_the_film's_valence_edge_eV": 1.91, "share_on_the_guest": 0.66}, "film's_strain_energy_eV": 0.16, "atoms_within_3.6_Å_of_the_guest_xyz": "H 1.95 -1.31 0.54; O -2.63 1.11 -0.21; O -0.88 1.79 -2.06; H 2.01 0.38 -2.03; H 0.60 -0.71 2.77; H -0.17 -2.14 2.09; H 0.85 -2.86 -1.19; O -2.53 -0.18 2.05; H -0.91 2.38 2.10; H 0.66 3.21 0.46; C -0.14 -1.49 2.97; H 0.99 -0.41 -3.23; C 1.54 0.51 -3.00; C 2.90 -1.84 0.54; H -3.20 -1.34 -0.37; Si -2.95 1.24 1.39; Si -2.42 2.00 -1.56"}, "hops": [{"top_eV": 0.36, "neighbours_at_the_top_Å": "none (the nearest is H at 2.41)", "next_site_eV": 0.16, "neighbours_there_Å": "none (the nearest is H at 2.76)", "guest_moves_Å": 6.0, "film's_largest_move_Å": 0.9}, {"top_eV": 0.27, "neighbours_at_the_top_Å": "none (the nearest is H at 2.53)", "next_site_eV": 0.13, "neighbours_there_Å": "none (the nearest is H at 2.88)", "guest_moves_Å": 4.2, "film's_largest_move_Å": 0.8, "lesser_sites_passed": 2}], "film's_bonds_changed_at_the_end": "none", "lasting_change_in_the_film_eV": 0.0}}, "cell 2": {"search": "7 paths that a learned potential proposed, 371 pulls (6 of them drawing together atoms of the film that had lost a bond) and 22 bands met 173 sites and 28 converged saddles, in 26,327 force calls, of which the last 14,256 gained little or nothing.", "barrier_eV": {"r²SCAN": 3.0, "r²SCAN+rVV10": 2.97, "PBEsol": 2.77, "HSE06": 3.15, "DD-PBE0": 3.39}, "r²SCAN": {"lowest_site": {"film's_bonds_changed": {"broken": {"C–H": 1}}, "neighbours_Å": "H 1.52, C 1.93", "guest's_Bader_charge_e": 0.82, "cell's_moment_μB": 0, "highest_filled_level": {"over_the_film's_valence_edge_eV": 0.63, "share_on_the_guest": 0.12}, "film's_strain_energy_eV": 4.91, "atoms_within_3.6_Å_of_the_guest_xyz": "H 0.82 0.80 0.99; C -1.24 -1.02 -1.06; H -1.65 -0.28 -1.77; H -0.67 -1.74 -1.65; H 1.42 -2.03 0.92; O 1.93 0.33 -1.90; O -0.03 1.97 -2.42; H 0.08 -3.10 0.50; Si -2.67 -1.82 -0.23; H 3.09 -0.36 1.04; C 1.11 -3.07 0.83; H -2.96 -0.38 1.76; H 1.59 -0.22 3.12; Si 1.25 1.22 -3.10"}, "highest_top": {"distance_from_the_lowest_site_Å": 1.1, "film's_bonds_changed_since_then": "none", "neighbours_Å": "H 1.51, O 2.19, O 2.23", "guest's_Bader_charge_e": 0.63, "cell's_moment_μB": 0, "highest_filled_level": {"over_the_film's_valence_edge_eV": 3.59, "share_on_the_guest": 0.2}, "lowest_empty_level": {"over_the_film's_valence_edge_eV": 5.6, "share_on_the_guest": 0.28}, "film's_strain_energy_eV": 3.98, "atoms_within_3.6_Å_of_the_guest_xyz": "H -0.83 -0.78 0.99; O 1.59 -0.46 -1.44; O -0.34 1.03 -1.95; H -1.83 -1.19 -1.28; C -1.57 -1.96 -0.54; H -0.76 -2.59 -0.89; Si 0.98 0.39 -2.73; Si 3.14 -0.41 -0.78; H 2.64 -1.18 1.52; H 0.02 3.08 1.13; H 0.85 -2.87 1.40; H -2.76 1.83 -0.37; H -1.46 2.50 1.90; Si -1.36 2.31 -2.33"}, "hops": [{"top_eV": 3.0, "neighbours_at_the_top_Å": "H 1.51, O 2.19, O 2.23", "next_site_eV": 0.09, "neighbours_there_Å": "none (the nearest is H at 2.72)", "guest_moves_Å": 1.9, "film's_largest_move_Å": 2.6}, {"top_eV": 0.66, "neighbours_at_the_top_Å": "none (the nearest is H at 2.35)", "next_site_eV": 0.24, "neighbours_there_Å": "none (the nearest is H at 2.54)", "guest_moves_Å": 6.2, "film's_largest_move_Å": 2.1, "lesser_sites_passed": 1}, {"top_eV": 0.6, "neighbours_at_the_top_Å": "none (the nearest is H at 2.44)", "next_site_eV": 0.09, "neighbours_there_Å": "none (the nearest is H at 2.73)", "guest_moves_Å": 6.2, "film's_largest_move_Å": 1.5}, {"top_eV": 0.73, "neighbours_at_the_top_Å": "none (the nearest is H at 2.75)", "next_site_eV": 0.39, "neighbours_there_Å": "none (the nearest is H at 2.54)", "guest_moves_Å": 4.5, "film's_largest_move_Å": 3.9, "lesser_sites_passed": 3}, {"top_eV": 1.37, "neighbours_at_the_top_Å": "none (the nearest is H at 2.41)", "next_site_eV": 0.45, "neighbours_there_Å": "none (the nearest is H at 2.49)", "guest_moves_Å": 6.4, "film's_largest_move_Å": 2.1, "lesser_sites_passed": 1}, {"top_eV": 1.31, "neighbours_at_the_top_Å": "none (the nearest is O at 2.68)", "next_site_eV": 1.05, "neighbours_there_Å": "none (the nearest is H at 2.64)", "guest_moves_Å": 6.3, "film's_largest_move_Å": 3.1, "lesser_sites_passed": 2}], "film's_bonds_changed_at_the_end": {"made": {"C–H": 1}}, "lasting_change_in_the_film_eV": 0.0}}, "cell 3": {"search": "127 pulls and 11 bands met 34 sites and 11 converged saddles, in 6,057 force calls, of which the last 3,577 gained little or nothing.", "barrier_eV": {"r²SCAN": 0.54, "r²SCAN+rVV10": 0.52, "PBEsol": 0.42, "HSE06": 0.65, "DD-PBE0": 0.59}, "r²SCAN": {"lowest_site": {"film's_bonds_changed": "none", "neighbours_Å": "none (the nearest is H at 2.94)", "guest's_Bader_charge_e": 0.08, "cell's_moment_μB": 0, "highest_filled_level": {"over_the_film's_valence_edge_eV": 1.07, "share_on_the_guest": 0.73}, "film's_strain_energy_eV": 0.01, "atoms_within_3.6_Å_of_the_guest_xyz": "H 0.34 2.67 1.20; H -2.64 -1.22 0.63; H 1.71 -2.10 1.34; H 1.86 -1.12 -2.13; H -0.34 2.40 -1.97; H -0.62 0.65 3.10; H 3.11 0.81 0.99; O -2.56 0.19 -2.27; H 0.87 -3.31 0.36"}, "highest_top": {"distance_from_the_lowest_site_Å": 6.4, "film's_bonds_changed_since_then": "none", "neighbours_Å": "none (the nearest is H at 2.72)", "guest's_Bader_charge_e": 0.11, "cell's_moment_μB": 0, "highest_filled_level": {"over_the_film's_valence_edge_eV": 2.14, "share_on_the_guest": 0.66}, "film's_strain_energy_eV": 0.28, "atoms_within_3.6_Å_of_the_guest_xyz": "H 2.64 -0.05 -0.61; H -2.04 1.82 0.08; H -1.14 -1.89 -1.72; H 1.77 1.84 1.60; O -2.33 -0.82 1.72; O 1.06 -2.82 -0.20; O 0.65 0.02 -2.96; H 1.61 2.46 -1.11; H 2.00 -0.38 2.47; H 0.58 2.99 0.98; O -0.38 -2.56 1.96; H 0.00 2.75 -1.77; O -1.04 1.07 2.98; Si -2.44 0.70 2.25; C 1.13 2.68 1.87; C 3.28 -0.94 -0.62; C -2.81 1.85 0.86; C 1.06 2.68 -2.02; Si 2.36 -2.46 -1.12"}, "hops": [{"top_eV": 0.54, "top_is": "a site with next to no barrier beside it", "neighbours_at_the_top_Å": "none (the nearest is H at 2.72)", "next_site_eV": 0.1, "neighbours_there_Å": "none (the nearest is H at 2.96)", "guest_moves_Å": 11.9, "film's_largest_move_Å": 1.4, "lesser_sites_passed": 4}], "film's_bonds_changed_at_the_end": "none", "lasting_change_in_the_film_eV": 0.0}}}, "run_times": ["further relaxations at one charge, in r²SCAN at the searches' cutoff, in our DFT code, 3 runs (144 atoms): 752 to 2,394 s each on 8 vCPUs (AMD EPYC, Intel Xeon).", "a stretch of the search for hops, in r²SCAN at the searches' cutoff, in our DFT code, 6 runs (144 atoms): 183 to 7,718 s each on 16 vCPUs (AMD EPYC, Intel Xeon).", "single points in r²SCAN, with the search for lower states, in our DFT code, 7 runs (143 to 144 atoms): 54 to 806 s each on 8 vCPUs (AMD EPYC, AMD EPYC 9755, Intel Xeon).", "single points in r²SCAN, then r²SCAN+rVV10, then PBEsol, with the search for lower states, in our DFT code, 7 runs (144 atoms): 50 to 262 s each on 8 vCPUs (AMD EPYC, Intel Xeon).", "single points in HSE06, then DD-PBE0, with the search for lower states, in our DFT code, 5 runs (144 atoms): 16 to 22 s each on one H100.", "relaxations of the film with the guest taken out, in r²SCAN at the searches' cutoff, in our DFT code, 3 runs (143 atoms): 323 to 697 s each on 4 vCPUs (AMD EPYC 9755, Intel Xeon).", "searches for saddles and their ends with a learned potential, and not DFT, 2 runs (144 atoms): 269 to 313 s each on one shared H100.", "saddles from proposed paths, in r²SCAN at the searches' cutoff, in our DFT code (144 atoms): 5,749 s on 8 vCPUs (Intel Xeon).", "a stretch of the search for hops, in r²SCAN at the searches' cutoff, in our DFT code (144 atoms): 1,374 s on one H100.", "bands that could complete a lower chain, in r²SCAN at the searches' cutoff, in our DFT code (144 atoms): 32 s on one H100.", "single points in HSE06, then DD-PBE0, with the search for lower states, in our DFT code, 2 runs (144 atoms): 165 to 276 s each on 16 vCPUs (Intel Xeon)."]}